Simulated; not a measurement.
{"formula": "TiNbZn4", "space_group": "Pmmm", "property": "magnetic ground state among collinear orders", "method": {"name": "r²SCAN", "program": "dft", "known_error": "On metals with no moment on V to Ni or in an f shell in our tests, it told rightly whether a magnet has a net moment or is an antiferromagnet in 4 of 7, gave moments to 7 of 18 that have no magnetic order, and made weak magnets' moments several times too large. Its competing phases and elements may have used any of our builds. Put on one zero, their energies agreed within 0.13 meV per atom in nine of ten, but about one magnetic run in fifty ended in another state."}, "notes": ["The moments are spins alone, and a site's is that within a sphere whose radius is about 0.4 of its atom's shortest bond."], "caution": "Some of these results are doubtful; see the notes after them.", "structure": {"cell": {"a": 2.949, "b": 4.209, "c": 7.302}, "sites": [["Ti", "1a", 0, 0, 0], ["Nb", "1g", 0, 0.5, 0.5], ["Zn", "2s", 0.5, 0, 0.3321], ["Zn", "2t", 0.5, 0.5, 0.1654]], "relaxed_in": "r²SCAN", "starting_structure": "a calculated one from the Alexandria database"}, "values": {"magnetic_order": "antiferromagnetic", "kind_of_order_is_decided_in_this_method": false, "net_moment_μB_per_formula_unit": 0.0, "site_moments_μB": {"Ti": [0.49, -0.49]}, "list_of_orders": [{"order": "the ground state's order (spins opposed in all of the Ti–Ti pairs at 4.21 Å and all at 7.31 Å)", "energy_meV_per_magnetic_atom": -4.6}, {"order": "spins opposed in all of the Ti–Ti pairs at 4.21 Å and half at 7.31 Å", "energy_meV_per_magnetic_atom": -4.1}, {"order": "spins opposed in all of the Ti–Ti pairs at 4.21 Å and none at 7.31 Å", "energy_meV_per_magnetic_atom": -2.8}, {"order": "parallel spins (0.4 μB on Ti)", "energy_meV_per_magnetic_atom": 0}]}, "ground_state": {"method": "r²SCAN", "program": "dft", "energy_above_hull_meV_per_atom": 102}, "notes_on_the_results": {"notes": ["By their coarse meshes of k-points, the list's energies can be several meV off.", "The magnetic order is undecided, since the lowest states are too close to rank with confidence. One of them has a net moment of 0.5 μB per formula unit, and the values are for another. Spins are parallel out to 2.95 Å, and opposed in all of the Ti–Ti pairs at 4.21 Å and in all at 5.14 Å. The spins form alternating (011) layers, 3.6 Å apart. DFT often gives a metal weak moments that the real one lacks, so this one's may not be real.", "This is the lowest state found from 11 collinear starts. The list's distances and energies, per Ti, are from rougher runs with fewer k-points, on the structure relaxed from parallel spins. With the two compared states relaxed and with the full k-points, this state lies 3.5 meV per Ti below parallel spins. The list leaves out the state without moments, which lies at +9.5."]}}